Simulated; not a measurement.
{"formula": "NaTl3F6", "space_group": "Fm-3m", "property": "relaxed structure and formation energy", "method": {"name": "r²SCAN", "program": "our DFT code", "known_error": "On oxides and halides in our tests, it missed measured formation enthalpies by 0.07 eV per atom and volumes by 1% on average. Its competing phases and elements may have used any of our builds. Put on one zero, their energies agreed within 0.13 meV per atom in nine of ten, but about one magnetic run in fifty ended in another state."}, "notes": ["A learned potential took the relaxation's first steps, and DFT finished it. No distortion of lower symmetry was looked for, except any that an order of spins or orbitals brings, so the crystal may be unstable against one.", "The values with spin–orbit coupling rest on a further run, with no atom moved. All the others leave it out. In our tests on six compounds, our DFT code and VASP differed by 0.01 eV per atom on average in the coupling's effect on the formation energy.", "The hull is built from a list of measured and predicted phases of these elements, in the same method. Most of those were relaxed by a learned potential and then loosely by DFT, which in a few left the potential's cell as it was.", "Without spin–orbit coupling, which lowers free atoms of Tl, Pb, Bi and Po, the cohesive energy is too high.", "A label such as Tl1 counts that element's sites, in the structure's order.", "The formation energy is relative to bcc Na, hcp Tl and F₂ molecules.", "Our list of phases has no other structure of this formula, so none was compared.", "The relaxed crystal is itself among the listed phases, one from the Materials Project.", "The gap of a halide in r²SCAN is typically 25 to 35% too narrow, by our tests."], "structure": {"cell": {"a": 8.773}, "sites": [["Na", "4a", 0, 0, 0], ["Tl", "4b", 0.5, 0.5, 0.5], ["Tl", "8c", 0.25, 0.25, 0.25], ["F", "24e", 0.2537, 0, 0]], "relaxed_in": "r²SCAN", "before_relaxation": {"source": "a calculated one from the Materials Project", "space_group": "Fm-3m", "cell": {"a": 8.749}, "sites": [["Na", "4a", 0, 0, 0], ["Tl", "4b", 0.5, 0.5, 0.5], ["Tl", "8c", 0.25, 0.25, 0.25], ["F", "24e", 0.2527, 0, 0]]}}, "values": {"formation_energy_eV_per_atom": -2.209, "energy_above_hull_meV_per_atom": 0, "cohesive_energy_eV_per_atom": 3.47, "band_gap_eV": 4.05, "gap_is_direct": true, "least_direct_gap_eV": 4.05, "density_g_per_cm3": 7.38, "volume_Å3_per_atom": 16.88, "magnetic_order": "none", "formation_energy_with_spin_orbit_eV_per_atom": -2.156, "band_gap_with_spin_orbit_eV": 3.98, "least_direct_gap_with_spin_orbit_eV": 3.98, "dimensions_of_bonding": 3, "is_polar": false, "nearest_neighbours_Å": {"Tl–F": 2.16, "Na–F": 2.23}, "neighbours": {"Na": "6 F at 2.23 Å [NaF₆ octahedron]", "Tl1": "6 F at 2.16 Å [TlF₆ octahedron]", "Tl2": "12 F at 3.10 Å [TlF₁₂ cuboctahedron]", "F": "5 Tl (1 at 2.16 and 4 at 3.10 Å) and 1 Na at 2.23 Å"}, "shortest_distances_of_other_pairs_Å": {"Na–Tl": 3.8, "Tl–Tl": 3.8}, "lowest_mixture_of_other_formulas": [{"formula": "Tl3F5", "space_group": "Pnma", "share_of_atoms": 0.8, "formation_energy_eV_per_atom": -2.007, "structure_is_from": "Alexandria"}, {"formula": "NaF", "space_group": "Fm-3m", "share_of_atoms": 0.2, "formation_energy_eV_per_atom": -2.951, "structure_is_from": "the Materials Project"}], "energy_above_that_mixture_meV_per_atom": -14}, "notes_on_the_results": {"notes": ["Through its 6 F, Na shares faces with 8 Tl, and corners with 6 Tl. Through its 6 F, Tl1 shares faces with 8 Tl, and corners with 6 Na. Through its 12 F, Tl2 shares faces with 4 Na and 10 Tl, and corners with 12 Tl.", "No moments survive from a start with parallel spins.", "The band gap is direct, at X."]}, "run_times": {"relaxation_and_ground_state": ["Our DFT code, r²SCAN single point, 2 runs (10 atoms, 4×4×4 k-mesh): 7 s (spin-polarised) and 7 s on 4 vCPUs (Intel Xeon).", "Our DFT code, r²SCAN relaxation, 2 runs (10 atoms): 6 s (6×6×6 k-mesh, 2 steps) and 7 s (4×4×4 k-mesh, 5 steps) on 4 vCPUs.", "Our DFT code, r²SCAN single point with band energies, 2 runs (10 atoms, 4×4×4 k-mesh): 4 s (bands at 12 k-points) and 7 s (bands at 32 k-points) on 4 vCPUs.", "Our DFT code, r²SCAN+SOC single point with band energies (10 atoms, 4×4×4 k-mesh, bands at 6 k-points): 18 s on 4 vCPUs (Intel Xeon).", "Together these used 3.7 vCPU-minutes."]}}